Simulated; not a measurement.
{"formula": "Ca4Ru6O19", "space_group": "I23", "property": "lattice thermal conductivity", "of": {"temperature_K": 300}, "method": {"name": "the phonons' Boltzmann equation with three-phonon, four-phonon and isotope scattering but none by spins, and wave-like tunnelling between branches, on forces from r²SCAN", "program": "The DFT code, phono3py 4.13 and FourPhonon 1.3, with our own scripts for the force constants", "known_error": "Our test against measurement left out runs that failed such a check."}, "notes": ["The crystal is taken as perfectly ordered, and any mixing of its elements on one kind of site, as in a solid solution, would usually lower the conductivity, and greatly if their masses differ widely.", "An element's sites are numbered in the order in which the structure lists them.", "Wavevectors q are in the reciprocal axes of the conventional cell.", "The remaining notes are on the crystal's structure and ground state.", "r²SCAN can choose the wrong magnetic order, or give one to a crystal that really has none."], "caution": "Some of these results are doubtful; see the notes after them.", "values": {"conductivity_W_per_m_K": null}, "structure": {"cell": {"a": 9.072}, "sites": [["Ca", "8c", 0.1437, 0.1437, 0.1437], ["Ru", "12e", 0.165, 0.5, 0], ["O", "2a", 0, 0, 0], ["O", "12d", 0.3622, 0, 0], ["O", "24f", 0.0095, 0.2846, 0.3288]], "relaxed_in": "r²SCAN", "starting_structure": "a calculated one from the Alexandria database"}, "ground_state": {"method": "r²SCAN", "program": "dft", "energy_above_hull_meV_per_atom": 60, "magnetic_order": "antiferromagnetic"}, "notes_on_the_results": {"notes": ["The conductivity isn't settled, since the mesh of phonons is too coarse for it.", "The solution itself came to 3.75 W/(m K), as a mean over directions. That and the figures below may be far off, and count as no values. The force constants were fitted to the forces in 26 randomly displaced supercells, with Born charges found by perturbation theory with PBEsol+U, on the crystal as relaxed in that, with a U of 3.5 eV on Ru.", "The forces are those of the antiferromagnetic state that was calculated, at 0 K. Its spins then have less symmetry than the crystal, so the fit averages the force constants over their domains, and misses the harmonic forces by 1.1%. Heat that the spins carry is left out, and so is their scattering of phonons. That scattering would lower the lattice's part, above all where the spins are disordered. In our test at 300 K, MnF₂, MnO and MnTe, and NiO and Fe₂O₃ with a U, came out at 0.7 to 1.4 times their measured conductivities, but Cr₂O₃ at 3.4 times.", "The heat capacity is 2.47 MJ/(m³ K). In displacements as large as classical thermal motion's, the cubic forces are 17% of the harmonic ones. The strongest bonds set that figure, which says little of a loosely held atom. Over all the modes, most of which carry little heat, the phonons' widths are on average 1.9% of their frequencies. Four-phonon collisions make 8% of the scattering of those that carry the heat.", "Half of the heat is carried by phonons below 52 cm⁻¹, and nine tenths below 135, in a spectrum that reaches 727. Half is carried by free paths of over 29 nm, in modes that hold 0.65% of the heat capacity. Half is carried by phonons that are faster than 3.4 km/s, and half by those that live longer than 7.8 ps. These medians follow whichever modes still carry the heat, so more scattering can raise them.", "By frequency, in steps of 25 cm⁻¹ from zero, the shares of the heat are 3, 36, 39, 8, 2, 3, 1, 1, 1 and 1%, with 4% above 250. By branch, counted from the lowest at each wavevector, the first 6 carry 19, 47, 13, 4, 1 and 1%, and the other 81 together 15%.", "These are the 8 modes with the largest shares of the heat on this mesh of 125 wavevectors, each with its number of equivalent wavevectors, its frequency, speed and lifetime, and their joint share: branch 2 at q = (1/5, 1/5, 0), ×12, 40 cm⁻¹, 3.5 km/s, 42 ps, 31.0%; branch 3 at q = (1/5, 1/5, 0), ×12, 57 cm⁻¹, 5.0 km/s, 7.9 ps, 11.7%; branch 1 at q = (2/5, 1/5, 1/5), ×24, 50 cm⁻¹, 3.8 km/s, 7.8 ps, 10.0%; branch 2 at q = (2/5, 1/5, 1/5), ×24, 53 cm⁻¹, 3.6 km/s, 7.8 ps, 8.7%; branch 1 at q = (3/5, 2/5, 1/5), ×24, 56 cm⁻¹, 3.4 km/s, 3.3 ps, 2.8%; branch 4 at q = (2/5, 0, 0), ×6, 87 cm⁻¹, 4.3 km/s, 5.8 ps, 2.7%; branch 1 at q = (1/5, 1/5, 0), ×12, 21 cm⁻¹, 1.7 km/s, 15 ps, 2.6%; branch 2 at q = (2/5, 0, 0), ×6, 38 cm⁻¹, 2.9 km/s, 12 ps, 2.5%. The modes nearest Γ also stand for the longer waves that the mesh misses, so their shares, and those of the lowest frequencies, depend on the mesh.", "It would be 7% higher without four-phonon scattering, 2% higher with one isotope of each element, and the same by relaxation times, which treat every collision as resisting the flow. Tunnelling between modes gives 14% of it, or 0.52 W/(m K), which is left out of the shares of the heat above. Our own correction for the longest sound waves, which phono3py's mesh samples poorly, gives 20% of the conductivity. In grains of 100 nm, whose walls scatter every phonon, it is 2.64 W/(m K), or 70% as much. Of the heat in those grains, tunnelling aside, half is carried below 56 cm⁻¹ and nine tenths below 180, and the lowest three branches carry 70%. Tunnelling isn't calculated again for the mean values without four-phonon scattering, with one isotope of each element and in grains, but is held at 0.52 W/(m K).", "By the fitted force constants, the lowest optical mode at Γ is 90 cm⁻¹, with 34% of its kinetic energy on O (32% on O3), 34% on Ca and 33% on Ru; and the lowest mode of the waves that double the cell, at N, is 36 cm⁻¹, moving the atoms mostly across the wavevector, with 52% of its kinetic energy on Ru, 34% on O (25% on O3) and 14% on Ca. Under 40 cm⁻¹ the fit can be off by tens of cm⁻¹, and can hide a weak instability.", "A separate calculation of its harmonic spectrum, by frozen waves, found no imaginary mode at its own wavevectors.", "The remaining notes are on the crystal's structure and ground state.", "In its magnetic order, a distortion shifts atoms by up to 0.02 Å, which is averaged out in the structure that is given.", "Without a U, the gap in r²SCAN of a compound with moments on an open d shell can be several times too narrow.", "The ground state leaves out spin–orbit coupling, which is strong on Ru, and can change or remove the moments, and with them the order and any gap."]}, "run_times": {"this_property": ["Drawing of randomly displaced supercells: 4 s on 4 vCPUs (Intel Xeon).", "r²SCAN single point, 30 runs (spin-polarised): from 71 s (174 atoms, 4 k-points) to 8.0 min (290 atoms, 2×2×2 k-mesh) on 16 vCPUs (AMD EPYC), summing to 87 min.", "PBEsol+U single point, 3 runs (58 atoms, spin-polarised): from 25 s (3×3×3 k-mesh) to 55 s (4×4×4 k-mesh) on 16 vCPUs (AMD EPYC), summing to 2.0 min.", "PBEsol+U relaxation (58 atoms, 32 k-points, spin-polarised, 6 steps): 60 s on 16 vCPUs (AMD EPYC).", "PBEsol+U single point with band energies, 2 runs (58 atoms, 54 k-points, spin-polarised): 2.1 min (bands at 22 k-points) and 3.1 min (bands at 56 k-points) on 16 vCPUs (AMD EPYC).", "PBEsol+U DFPT permittivity and Born charges with their ground state (58 atoms, 54 k-points, 96-point k-mesh for the field's response in a reduced basis, spin-polarised): 20 min on 32 vCPUs (AMD EPYC).", "phono3py and FourPhonon, phonon Boltzmann transport with three-phonon scattering and randomly sampled four-phonon processes, after a fit of force constants to given forces (29 atoms, 125 three-phonon q-points): 2.0 min on 16 vCPUs (Intel Xeon).", "Together these used 36 vCPU-hours."]}}